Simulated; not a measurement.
{"formula": "Na3WO4Cl", "space_group": "P4/nmm", "property": "Bader charges", "method": {"name": "r²SCAN, with Bader's analysis of the density", "program": "our DFT code", "known_error": "In our tests on over 100 crystals, our DFT code's and VASP's mean charges of an element differed by 0.01 e in the median, and by about 0.3 e at most, in perchlorates, where our DFT code's match a calculation with all the electrons."}, "notes": ["A Bader charge is not an oxidation state: in a salt it's usually smaller, and in an alloy it also counts how the atoms share the space.", "Our own script averages the atoms' charges, and gives any maximum of the density on a bond between two like atoms of a non-metal or metalloid to those atoms.", "The values leave out spin–orbit coupling.", "The remaining notes are on the crystal's structure and ground state.", "In a wide-gap oxide of Ti, V, Nb, Ta, Mo or W, the gap in r²SCAN is typically 0 to 15% below the measured edge of absorption, by our tests."], "structure": {"origin_choice": 2, "cell": {"a": 7.466, "c": 5.31}, "sites": [["Na", "2c", 0.25, 0.25, 0.3536], ["Na", "4d", 0, 0, 0], ["W", "2b", 0.75, 0.25, 0.5], ["O", "8i", 0.25, 0.5593, 0.298], ["Cl", "2c", 0.25, 0.25, 0.8386]], "relaxed_in": "r²SCAN", "starting_structure": "a measured one from the Crystallography Open Database"}, "values": {"mean_charges_e": {"Na": 0.89, "W": 2.92, "O": -1.18, "Cl": -0.86}, "mean_basin_volumes_Å3": {"Na": 8.6, "W": 11.9, "O": 19.2, "Cl": 33.2}}, "ground_state": {"method": "r²SCAN", "program": "our DFT code", "energy_above_hull_meV_per_atom": 3, "magnetic_order": "none"}, "run_times": {"this_property": ["Our DFT code, r²SCAN single point with Bader charges (18 atoms, 175 k-points): 17 s on 4 vCPUs (AMD EPYC)."]}}